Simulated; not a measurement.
{"formula": "C5H3BrN2S", "space_group": "P2_1/c", "property": "band gap", "method": {"name": "HSE06, without phonons or spin–orbit coupling, but for the values that name the coupling", "program": "dft", "known_error": "In our tests on crystals of molecules or rare-gas atoms, HSE06's gap was 2 to 4.6 eV narrower than our G₀W₀'s and 3.8 narrower than one measured band gap, though 0.3 above one edge of absorption."}, "notes": ["HSE06's band edges were sought on its k-mesh, at points where the ground state's bands lie at or near their edges, and where its own levels pointed to a narrower gap. So a place that symmetry doesn't fix is usually taken from those bands, and is only rough.", "Coordinates of k are in the reciprocal axes of the conventional cell."], "values": {"band_gap_eV": 4.23, "gap_type": "indirect", "valence_top_at": "near k = (0.32, 0, −0.6)", "conduction_bottom_at": "near k = (0.48, 0.26, −0.31)", "least_direct_gap_eV": 4.27, "least_direct_gap_at": "near k = (0.5, 0.25, −0.25)", "band_gap_with_spin_orbit_eV": 4.23}, "structure": {"cell": {"a": 3.827, "b": 16.929, "c": 10.028, "beta": 111.58}, "sites": [["C", "4e", 0.0738, 0.2307, 0.3712], ["C", "4e", 0.1382, 0.6512, 0.6131], ["C", "4e", 0.1424, 0.6659, 0.7498], ["C", "4e", 0.262, 0.5751, 0.5931], ["C", "4e", 0.3572, 0.5338, 0.7186], ["H", "4e", 0.0295, 0.2304, 0.0682], ["H", "4e", 0.1892, 0.1726, 0.4038], ["H", "4e", 0.2779, 0.5517, 0.4954], ["N", "4e", 0.0036, 0.2186, 0.9634], ["N", "4e", 0.0097, 0.7395, 0.7599], ["S", "4e", 0.3032, 0.5851, 0.8603], ["Br", "4e", 0.4655, 0.5703, 0.2527]], "relaxed_in": "r²SCAN+rVV10", "starting_structure": "a measured one from the Crystallography Open Database"}, "ground_state": {"method": "r²SCAN+rVV10", "program": "dft", "energy_above_hull_meV_per_atom": 327, "band_gap_eV": 3.48, "magnetic_order": "none"}, "notes_on_the_results": {"notes": ["Spin–orbit coupling doesn't change the gap in r²SCAN on this structure, and so is taken not to change HSE06's."]}, "run_times": {"this_property": ["HSE06 single point with band energies (48 atoms, 10 k-points, bands at 9 k-points): 25 s on 16 vCPUs (AMD EPYC).", "r²SCAN single point (48 atoms, 16 k-points): 26 s on 4 vCPUs (Intel Xeon).", "r²SCAN single point (48 atoms, 72 k-points): 13 s on 16 vCPUs (AMD EPYC).", "r²SCAN single point with band energies, 3 runs (48 atoms, 16 k-points): from 11 s (bands at 15 k-points) to 24 s (bands at 56 k-points) on 16 vCPUs, summing to 47 s.", "r²SCAN+SOC single point with band energies (48 atoms, 16 k-points, with a search for the band edges over many further k-points): 30 s on 16 vCPUs (Intel Xeon).", "Together these used 32 vCPU-minutes.", "Of these, the runs added for a study of the band edges with spin–orbit coupling (methods run: r²SCAN, r²SCAN+SOC) used 26 vCPU-minutes.", "A calculation may also rest on runs that weren't added for it."]}}